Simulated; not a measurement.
{"property": "capture of carriers at a defect's level", "host": "β-Si₃N₄", "formula": "Si3N4", "space_group": "P6_3/m", "defect": "an interstitial Si", "symbol": "Si_i", "level": "(+2/+1)", "series": ["Capture at the levels of Si_i in β-Si₃N₄", "Capture at the (+2/+1) level of Si_i in β-Si₃N₄, alone and with a neighbouring defect", "Capture at the (+2/+1) level of interstitials in β-Si₃N₄", "Capture at the (+2/+1) level of interstitial Si, in several hosts"], "method": "Every value is calculated by DFT, and not measured, in our plane-wave PAW DFT code. Each is under its method's name: the screened hybrid HSE06; DD-r²SCAN, which is r²SCAN with a share of 1/ε∞ = 0.248 of unscreened exact exchange; the middle-range hybrid HISS; or plain r²SCAN, whose gap is too narrow. The cell has 168 sites, on r²SCAN's lattice, with one mean-value k-point and smooth cutoffs centred on 480 eV (HSE06 and HISS) and 510 eV (DD-r²SCAN and r²SCAN). Each charge's start came from a search of many sites, shapes and spins in r²SCAN and HSE06. HSE06 relaxed those starts. To find two states that a downhill path joins, one charge's structure is then given the other charge and relaxed. Each method relaxed both states at those spins, and followed each along the line through the minima, with closed shells kept unpolarised. Lower electronic states were searched for at both minima's structures, and not at the other points. The points take a looser SCF tolerance than the default, which moved a test's energy by under 0.2 meV. Where the carrier leaves its orbital on the defect, the difference of the two curves is extended as a straight line. Levels have Kumagai and Oba's correction (Phys. Rev. B 89, 195205), and count from that method's own band edges. The ions beyond the cell are added, as a second vibration that a point charge displaces, to the relaxation energies, Huang–Rhys factors, light, barriers and cross-sections. Cross-sections follow Alkauskas, Yan and Van de Walle (Phys. Rev. B 90, 075202), on each method's anharmonic curves. All take HSE06's electron–phonon coupling with the bands within 26 meV of the edge, uncorrected for the cell's charge, and a point charge's Sommerfeld factor at HSE06's harmonic mean mass. That analysis is by our own code. There is no spin–orbit coupling, dispersion term, vibrational entropy or narrowing of the gap by vibrations.", "lab_check": {"result": "This kind missed most of the marks that were set before it was compared with measurements. Only its levels passed. The figures are HSE06's, mostly for Si, Ge and GaN, and no gate oxide or silicon nitride was checked.", "levels": "Passed in HSE06 and DD-r²SCAN, and missed in the other two. 55 of 57 were found, and missed by 0.13 eV on average (10% of the gap), and by up to 0.67. DD-r²SCAN's missed by 0.13, HISS's by 0.18 and r²SCAN's by 0.28. Differences within a host missed by 0.14 eV, which is 90% of their mean size, though those over 0.2 eV had the right sign in 93% of pairs. The only three in oxides (Ga₂O₃ and ZnO) were all about 0.4 eV too shallow (34 to 71% of their depth). HSE06's gaps of GaN and AlN are 8% too narrow, and the other hybrids' 5 to 16% too wide. Oxides' gaps may be further off.", "relaxation_energies": "Missed. 20 were too large by 0.17 eV on average (53% of the measured mean), as an offset and not a factor, and the other hybrids' were larger still. In GaN about 0.07 eV of that comes from how the measured ones are defined. Changes within a host were good to 28%, and those over 0.1 eV had the right sign in 96% of pairs. Ten phonon energies were 37% too low, largely as they leave out the ions beyond the cell.", "light": "Missed. All 16 energies were too low, by 0.45 eV on average (17%; DD-r²SCAN's missed by 12% and HISS's by 11%) and by up to 1.3 in ZnO, though changes over 0.2 eV within a host all had the right sign. Ten widths in GaN were within 11% on average, but their order was unreliable.", "cross_sections": "Missed badly. 30 of 44 got a value. The 16 that release under three times their relaxation energy were off by a median factor of 10, and by up to 10⁵. The other 14 were off by a median factor of about 6,000, and by up to 10¹⁰ or more, nearly all too low, as were all 7 at attractive centres.", "barriers": "Missed. The cross-sections' own had a value for only 11, which missed by 0.02 eV on average, or as much as their size. Of the 16 classical barriers on the curves, 8 were under 0.1 eV, and the rest were 0.12 to 2.3 eV. So a high barrier or a small cross-section here doesn't show that the real capture is slow."}, "known_error": "A random sample, of 69 levels of 25 defects, was repeated in HSE06 in a cell about twice as large, at one k-point. In gaps over 2 eV the levels moved by 0.3% of the gap on average, the relaxation energies by 1.5% of their mean and the barriers by 5% of theirs. In narrower gaps those were 1.3%, 7% and 27%, the last mostly in a few cases. Cross-sections typically moved under twofold, but at worst by over 10⁵ (in Ge). By the later, fuller set of those repeats, about one in nine distances between the minima, and one in seven Huang–Rhys factors, moved by 10% or more. Searching 26 crossings in all coordinates changed their barriers by about 20% of their mean, and lowered 5 by over 0.1 eV. In a small cell, VASP's HSE06 repeated 172 sums of the two relaxation energies to 0.3% of their mean in the wider gaps, and to 0.5% in the narrower. In one more it ended in another electronic state, and was 55% higher. A barrier that rests on an extended curve is rough. Searching 47 defects again, with three times the random moves, found a state that was over 0.1 eV lower at 5 of their 154 stable charges (3%), all in oxides.", "definitions": "Q is the mass-weighted distance along the straight line from the higher charge's minimum (x = 0) to the lower's (x = 1). A charge's relaxation energy is its energy at the other's structure above its own minimum. Its phonon energy is from the cell's curvature along Q about that minimum, and its Huang–Rhys factor counts the phonons in its relaxation. A barrier on the curves is the least classical energy at which the two states meet, with the carrier at its band's edge. Tunnelling or a crossing off the line can make a real activation energy far lower, and a repulsive centre's field adds to it. Marcus's is (released − λ)²/4λ, for the mean relaxation energy λ, where the two are within twofold. A capture is inverted if it releases more than the final charge's relaxation energy. Light's energies are vertical ones, between the level and that band's edge. They're given where they lie in the gap and both charges keep the carrier on the defect, and don't show that it glows. A width is at half height, for a Gaussian. It takes one vibration along the line for all those in the cell, and so is narrower than they would give wherever soft and stiff ones both take part. A cross-section is for direct capture by many phonons alone, into one final structure, and is the coefficient over √(3kT/m), with the density-of-states mass. It leaves out capture through excited or hydrogen-like states, other vibrations, Auger capture and light, so a real one can be far larger. The carrier is taken to be in its band, though many oxides trap holes by themselves. A host's atom between the sites, with an empty site beside it, has sometimes just swung aside by about 1 Å, with its bonds whole. A small v is a vacancy.", "notes_with_values_in_HSE06_unless_they_name_another_method": ["Some of these results are doubtful; see the notes after them."], "band_gap_eV": {"HSE06": 5.77, "DD-r²SCAN": 6.95, "HISS": 6.62, "r²SCAN": 4.99}, "level_above_valence_band_eV": {"HSE06": 2.2, "DD-r²SCAN": 2.7, "HISS": 2.66, "r²SCAN": 1.57}, "distance_between_the_minima_u½Å": {"HSE06": 2.43, "DD-r²SCAN": 2.6, "HISS": 2.68, "r²SCAN": 2.34}, "longest_move_of_an_atom_Å": {"HSE06": 0.37, "DD-r²SCAN": 0.4, "HISS": 0.42, "r²SCAN": 0.36}, "part_of_each_relaxation_energy_from_ions_beyond_the_cell_eV": 0.21, "states": [{"charge": 2, "net_spin_μB": 0, "structure_in_HSE06": "One Si lies between the sites, with 4 N at 2.04 to 2.51 Å and 1 Si at 2.61 Å.", "relaxation_energy_eV": {"HSE06": 0.72, "DD-r²SCAN": 0.81, "HISS": 0.87, "r²SCAN": 0.68}, "phonon_energy_meV": {"HSE06": 39, "DD-r²SCAN": 42, "HISS": 44, "r²SCAN": 38}, "Huang_Rhys_factor": {"HSE06": 15.0, "DD-r²SCAN": 16.0, "HISS": 17.0, "r²SCAN": 14.0}}, {"charge": 1, "net_spin_μB": 1, "structure_in_HSE06": "One Si lies between the sites, with 6 N at 2.52 Å and 6 Si at 2.85 Å. Only an atom's twelve nearest neighbours are counted, and others may be as near as the last.", "relaxation_energy_eV": {"HSE06": 0.75, "DD-r²SCAN": 0.73, "HISS": 0.76, "r²SCAN": 0.7}, "phonon_energy_meV": {"HSE06": 27, "DD-r²SCAN": 23, "HISS": 24, "r²SCAN": 26}, "Huang_Rhys_factor": {"HSE06": 22.0, "DD-r²SCAN": 24.0, "HISS": 25.0, "r²SCAN": 20.0}}], "electron_capture": {"reaction": "Si_i(+2) + e⁻ → Si_i(+1)", "centre": "attractive", "energy_released_eV": {"HSE06": 3.57, "DD-r²SCAN": 4.25, "HISS": 3.96, "r²SCAN": 3.42}, "barrier_on_the_curves_eV": {"HSE06": "over 2.5", "DD-r²SCAN": "over 2.5", "HISS": "over 2.5", "r²SCAN": "over 2.5"}, "Marcus's_barrier_eV": {"HSE06": "over 2.5", "DD-r²SCAN": "over 2.5", "HISS": "over 2.5", "r²SCAN": "over 2.5"}, "emitted_light_eV": {"HSE06": 2.81, "DD-r²SCAN": 3.52, "HISS": 3.2, "r²SCAN": 2.72}, "its_width_at_0_K_eV": {"HSE06": 0.48, "DD-r²SCAN": 0.48, "HISS": 0.48, "r²SCAN": 0.47}, "absorbed_light_that_frees_the_carrier_eV": {"HSE06": 4.29, "DD-r²SCAN": 5.05, "HISS": 4.83, "r²SCAN": 4.1}, "doubts_on_the_cross_section": "In HSE06 the capture releases over three times its relaxation energy, where one vibration gives far too little, and other routes usually take over. An attractive centre often captures much faster through its hydrogen-like states.", "direct_multiphonon_cross_section_at_300_K_cm²": {"HSE06": "under 1e-24", "DD-r²SCAN": "under 1e-24", "HISS": "under 1e-24", "r²SCAN": "under 1e-24"}, "in_HSE06": {"coupling_eV_per_u½Å": 0.0088, "coupling_taken_at": "Si_i(+1)", "Sommerfeld_factor_at_300_K": 29.0}}, "hole_capture": {"reaction": "Si_i(+1) + h⁺ → Si_i(+2)", "centre": "repulsive", "energy_released_eV": {"HSE06": 2.2, "DD-r²SCAN": 2.7, "HISS": 2.66, "r²SCAN": 1.57}, "barrier_on_the_curves_eV": {"HSE06": "not found, as the level stops moving", "DD-r²SCAN": "not found, as the level stops moving", "HISS": "not found, as the level stops moving"}, "Marcus's_barrier_eV": {"HSE06": 0.73, "DD-r²SCAN": 1.22, "HISS": 1.05, "r²SCAN": 0.28}, "emitted_light_eV": {"HSE06": 1.48, "DD-r²SCAN": 1.9, "HISS": 1.8, "r²SCAN": 0.89}, "its_width_at_0_K_eV": {"HSE06": 0.43, "DD-r²SCAN": 0.44, "HISS": 0.43, "r²SCAN": 0.43}, "absorbed_light_that_frees_the_carrier_eV": {"HSE06": 2.95, "DD-r²SCAN": 3.43, "HISS": 3.43, "r²SCAN": 2.27}, "direct_multiphonon_cross_section_at_300_K_cm²": {"r²SCAN": 3.1e-21}, "in_HSE06": {"coupling_eV_per_u½Å": 0.029, "coupling_taken_at": "Si_i(+2)", "Sommerfeld_factor_at_300_K": 0.00019}}, "agreement_between_methods": {"the_level_lies": {"in the gap's lower half": "HSE06, DD-r²SCAN, HISS and r²SCAN"}, "the_electron's_capture_is": {"inverted": "HSE06, DD-r²SCAN, HISS and r²SCAN"}, "the_hole's_capture_is": {"inverted": "HSE06, DD-r²SCAN, HISS and r²SCAN"}, "range_of_λ_among_the_hybrids_as_percent_of_its_mean": 10}, "atoms_in_HSE06": {"orbital_that_takes_the_carrier": "By Löwdin's projections at x = 0.5 and one k-point, which can make like atoms differ, it has 73% on Si1 (mostly p), and 1% on the half of the atoms that is furthest from the defect.", "bonds_and_near_distances_that_change_most_Å_from_+2_to_+1": ["N1–Si1 2.036 → 2.519", "N2–Si1 2.084 → 2.519", "N2–Si5 1.829 → 1.766", "Si3–N1 1.829 → 1.768", "Si2–N2 1.811 → 1.751", "Si4–N1 1.821 → 1.766"], "columns": "atom | place at x = 0, in Å from the defect's middle | move to x = 1, in Å | moments at x = 0 and 1, in μB | Bader charges likewise", "nearest_atoms": ["Si1 | 0.00 0.00 0.00 | -0.02 -0.36 -0.09 | 0.00 0.57 | 1.39 0.63", "N1 | -0.98 1.68 0.59 | -0.08 0.14 0.02 | 0.00 0.02 | -2.40 -2.36", "N2 | 1.24 1.49 -0.77 | 0.11 0.14 -0.03 | 0.00 0.02 | -2.38 -2.37", "Si2 | 2.29 1.20 0.68 | -0.05 0.01 -0.03 | 0.00 0.02 | 3.17 3.18", "Si3 | -2.56 0.77 0.66 | 0.06 0.04 0.00 | 0.00 0.02 | 3.17 3.18", "Si4 | -0.22 2.32 2.12 | -0.02 0.00 -0.03 | 0.00 0.01 | 3.18 3.19", "Si5 | 2.19 1.13 -2.29 | 0.01 0.03 0.02 | 0.00 0.01 | 3.18 3.19"]}, "curves_in_HSE06": {"columns": "x | Q in u½Å | the cell's energy in eV above its own minimum, of Si_i(+2) | of Si_i(+1). Brackets mark a point that the curve leaves out, as one charge's electrons are changing their state there or before it, and a dash one that wasn't obtained.", "points": ["-1.04 | -2.52 | 2.666 | 4.549", "-0.83 | -2.03 | 1.458 | 3.098", "-0.61 | -1.48 | 0.642 | 1.991", "-0.42 | -1.02 | 0.264 | 1.365", "0.00 | 0.00 | 0.000 | 0.545", "0.25 | 0.61 | 0.055 | 0.285", "0.50 | 1.22 | 0.182 | 0.122", "0.75 | 1.83 | 0.342 | 0.030", "1.00 | 2.43 | 0.519 | 0.000", "1.54 | 3.74 | 0.962 | 0.156", "2.03 | 4.95 | 1.570 | 0.644", "2.47 | 6.00 | 2.418 | 1.449", "2.87 | 6.99 | 3.625 | 2.655"]}, "host_crystal": {"primitive_cell_Å": ["0.0000 0.0000 -2.9061", "3.8027 -6.5865 0.0000", "-7.6055 0.0000 0.0000"], "supercell_matrix": [[0, 2, 1], [0, 1, -1], [-4, -1, 0]], "nearest_image_Å": 13.2, "means_over_directions_in_r²SCAN": {"optical_permittivity": 4.02, "static_permittivity": 7.75, "mean_longitudinal_optical_phonon_meV": 130}, "masses_of_one_band_and_valley_in_HSE06": {"electron": {"density_of_states": 0.71, "harmonic_mean": 0.47}, "hole": {"density_of_states": 1.0, "harmonic_mean": 0.96}}}, "notes_on_the_results": {"notes_with_values_in_HSE06_unless_they_name_another_method": ["In HSE06, DD-r²SCAN and HISS the level stops moving along the line before it reaches the valence band. An excited state, which an extended curve may follow, or other motions could still take it there, so this doesn't show that holes are captured slowly."]}, "run_times": ["HSE06 relaxation and search for lower electronic states in our DFT code, 3 runs (169 atoms): 16 to 27 s each on one H200.", "HSE06 in our DFT code: both charges' relaxations, the points of both curves, and the searches for lower electronic states (169 atoms): 107 s on one H200.", "HSE06 relaxation of the perfect supercell, and band edges in the primitive cell, in our DFT code (168 atoms): 27 s on one H200.", "HSE06 electron–phonon couplings with the band edges in our DFT code (169 atoms): 77 s on one H200.", "DD-r²SCAN in our DFT code: both charges' relaxations, the points of both curves, and the searches for lower electronic states (169 atoms): 178 s on one H200.", "DD-r²SCAN relaxation of the perfect supercell, and band edges in the primitive cell, in our DFT code (168 atoms): 17 s on one H200.", "HISS in our DFT code: both charges' relaxations, the points of both curves, and the searches for lower electronic states (169 atoms): 162 s on one H200.", "HISS relaxation of the perfect supercell, and band edges in the primitive cell, in our DFT code (168 atoms): 37 s on one H200.", "r²SCAN in our DFT code: both charges' relaxations, the points of both curves, and the searches for lower electronic states (169 atoms): 409 s on 32 vCPUs (AMD EPYC).", "r²SCAN relaxation of the perfect supercell, and band edges in the primitive cell, in our DFT code (168 atoms): 12 s on 32 vCPUs (AMD EPYC)."]}